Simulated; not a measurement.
{"formula": "Dy2Au2In", "space_group": "P4/mbm", "property": "Mössbauer parameters", "of": {"nucleus": "197Au"}, "method": {"name": "r²SCAN", "program": "our DFT code", "known_error": "Those of linear gold(I) were 11 to 38% too small, and those of square-planar gold(III) up to 1.9 mm/s off, most of all where the measured one is near zero."}, "notes": ["Spin–orbit coupling is left out, which can move the gradients at and beside Au and In. In our tests it moved some heavy elements' by next to nothing, and Bi's in Bi₂Se₃ by over half.", "The line was fitted to shifts from −1.47 to +2.45 mm/s, so one outside that range may be further off.", "The remaining notes are on the crystal's structure and ground state.", "Dy is calculated as trivalent, with its 4f electrons held in the core, so their moment and levels are left out. Its PAW file is pslibrary's, regenerated with an added f projector that was set by agreement with VASP.", "The ground state's values with spin–orbit coupling are our DFT code's without it, plus the changes that VASP finds in r²SCAN, since our DFT code can't add it with our PAW files that hold 4f electrons in the core."], "structure": {"cell": {"a": 7.908, "c": 3.7}, "sites": [["Dy", "4g", 0.1694, 0.6694, 0], ["Au", "4h", 0.3714, 0.8714, 0.5], ["In", "2b", 0, 0, 0.5]], "relaxed_in": "r²SCAN", "starting_structure": "a measured one from the Crystallography Open Database"}, "values": {"sites": {"Au": {"isomer_shift_mm_per_s": null, "quadrupole_splitting_mm_per_s": 2.27, "Vzz_1e21_V_per_m2": 20.2, "asymmetry": 0.62, "Vzz_axis": "along c"}}}, "ground_state": {"method": "r²SCAN", "program": "our DFT code", "energy_above_hull_meV_per_atom": 0, "magnetic_order_without_4f_moments": "none"}, "notes_on_the_results": {"notes": ["The parameters are for atoms at rest. Velocities are for the γ ray of 77.3 keV. The splitting has the sign of eQVzz, for the ground level's tabulated quadrupole moment Q of +547 mb (Stone, IAEA, INDC(NDS)-0833, 2021).", "At Au the isomer shift comes out as +6.39 mm/s.", "By Löwdin's projections in our DFT code, Au's d orbitals hold 9.55 electrons, and dxy + dx²−y² − (dxz + dyz)/2 − dz² is 0.00, with z along the axis of Vzz. These counts move charge from anions to cations, so they compare only between sites with like neighbours, and to about 0.03 electron. A positive imbalance makes Vzz more positive, but uneven p orbitals, which aren't counted, often outweigh it.", "The isomer shift is against a source in Pt, from the density at the nucleus by a straight line that is fitted to the measured shifts of 12 sites. It misses those by nearly a fifth of their range, so the shift isn't given as a value. Any hyperfine field from the 4f moments of Dy is left out."]}, "run_times": {"this_property": ["Our DFT code, r²SCAN single point with electric field gradients (10 atoms, 1,782 k-points): 3.0 min on 4 vCPUs (Intel Xeon).", "Our DFT code, r²SCAN single point with electric field gradients on a coarser k-mesh as a check (10 atoms, 792 k-points): 45 s on 4 vCPUs (Intel Xeon).", "Our DFT code, r²SCAN single point (10 atoms, 400 k-points): 29 s on 4 vCPUs (AMD EPYC).", "Together these used 17 vCPU-minutes."]}}